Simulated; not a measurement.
{"material": "amorphous SiO₂/largely crystalline HfO₂ with an oxide layer of 75% Po and 25% La", "family": "dipole layers between amorphous silica and largely crystalline hafnia", "design": {"dopant": "La", "codopant": "Po", "share": 75}, "added_cations_1e14_per_cm2": {"La": 1.81, "Po": 5.44}, "method": "Learned potentials made this structure. NEP89 quenched the two films, and PET-MAD relaxed them, and then, with every mass set to 25 u, melted the middle of the stack at 5000 K, held it at 3200 K for 4.5 ps, cooled it to 1400 K in 9 ps and then to 100 K, and relaxed it. r²SCAN at 500 eV (PAW, Γ point, dipole correction) then relaxed it for up to 12 steps, towards 0.12 eV/Å. Atoms tagged 0 stayed where the potentials put them, and those tagged 2 moved as one body. The undoped stacks' and crystalline oxides' values were calculated beforehand in the DFT code, with the same PAW files. A threshold shift is the vacuum step of a blank, which is the same stack with a layer of HfO₂, less this stack's.", "check_against_measurements": "This method missed its check: for six elements, differences between mean shifts were 0.32 V off, where 0.25 was allowed and predicting no change gives 0.44. That supports a large change's direction, and not its size. The other quantities are unchecked. No measured shift was compared for Po.", "limits": "There is no silicon channel, gate metal or fixed charge, and the layer was put at the interface by hand. The potentials have no explicit long-range electrostatics. PET-MAD's energies favour large dipoles more than r²SCAN's do, so it probably exaggerates differences between layers. The slab's free faces can set its gap. The melt's height is fixed by an assumed volume for each oxide, which the added thickness mostly repeats.", "note": "This is one small glass. Its step scatters from glass to glass by 0.6 to 1.2 V, depending on the layer, so only the mean of many is a prediction. A state's shares are as the DFT code divides it among the atoms, and another division would give other shares.", "zero_of_the_shifts": "The blank only adds HfO₂ to HfO₂, which should shift nothing, yet its vacuum step lies 0.26 ± 0.05 V from that of the stack with no layer, for an unknown cause. So the zero of these shifts is unsure by about that much, and those from the blank were mostly more negative than the measured ones.", "threshold_shift_of_all_cells_V": {"mean": -0.697, "standard_error": 0.066, "cells": 127, "mean_from_the_stack_with_no_layer": -0.438}, "r2SCAN": {"vacuum_step_hafnia_less_silica_eV": -0.248, "slab_gap_eV": 2.741, "highest_filled_state_shares": {"O": 0.95, "Si": 0.0, "Hf": 0.05, "Po": 0.0, "La": 0.0}, "lowest_empty_state_shares": {"O": 0.44, "Si": 0.02, "Hf": 0.02, "Po": 0.52, "La": 0.0}, "threshold_shift_V": -0.922, "largest_force_left_eV_per_angstrom": 0.041, "dopants": {"La": {"effective_coordination_number": 5.15, "oxygen_bond_angstrom": 2.382, "share_of_its_oxygens_on_Si": 0.18, "share_of_its_oxygens_on_Hf": 0.82}, "Po": {"effective_coordination_number": 4.27, "oxygen_bond_angstrom": 2.122, "share_of_its_oxygens_on_Si": 0.4, "share_of_its_oxygens_on_Hf": 0.5}}, "Si_O_Si_bridges": 43, "oxygens_on_one_Si": 10, "O_O_bonds": 0}, "structure_from_the_learned_potentials": {"cell_angstrom": [10.5, 10.5, 29.0], "elements": "O O O O O Si Si O O O O O O O Si O O Si O O O Si Si Si Si O O Si O O O Si O Si O O O O O O O Si O O O Si O Si O O Si Si O O Si O Si O O Si Si O O O Si O Si O O Si O Si Hf Hf Hf Hf Hf O O O O Hf O O Hf O Hf Hf Hf O O O O Hf O Hf O O O O O O O O O O O O O O O Hf Hf O Hf O Hf O O O Hf O Hf O O O O Hf O Hf O Hf Hf Hf O O O O O O O O O Hf O O Po O Po La O Po O O O O Po O Po O Po O O O O O La", "tags": "11101111001111100001111010001011000001101101100001000001001011000110000121212121212221212211122211122221221121121221221211112211111121221221221111111111111111111111111", "positions_angstrom": [[1.233, 7.775, 12.979], [2.708, 7.326, 10.027], [2.31, 4.807, 9.778], [6.349, 4.383, 5.499], [6.815, 8.819, 9.15], [2.778, 7.505, 13.186], [3.222, 5.893, 10.601], [6.843, 7.987, 11.774], [3.03, 7.819, 5.851], [0.044, 4.913, 8.23], [10.179, 0.393, 9.65], [7.48, 5.127, 10.949], [7.763, 10.362, 10.98], [5.652, 6.068, 15.534], [3.722, 9.922, 11.459], [4.617, 9.996, 6.02], [5.6, 1.878, 5.505], [1.66, 4.864, 8.286], [2.139, 3.711, 7.254], [3.069, 6.116, 12.249], [5.969, 10.086, 19.497], [6.264, 5.054, 9.861], [2.483, 8.69, 9.167], [7.954, 4.515, 5.763], [9.689, 10.106, 13.789], [3.749, 8.804, 8.2], [10.024, 2.492, 7.185], [2.183, 3.877, 5.633], [6.352, 3.447, 9.509], [4.959, 3.397, 7.579], [0.31, 0.373, 14.589], [8.801, 4.124, 11.105], [3.728, 3.622, 5.203], [8.817, 10.15, 5.899], [9.662, 0.844, 5.168], [1.021, 2.878, 5.037], [1.15, 9.013, 8.198], [5.447, 2.822, 12.177], [6.47, 6.224, 8.767], [2.187, 6.271, 7.691], [10.047, 5.061, 11.562], [4.058, 2.29, 11.564], [5.723, 0.973, 7.978], [9.537, 8.64, 9.912], [2.576, 9.832, 10.317], [6.803, 7.678, 8.05], [1.872, 5.429, 5.224], [10.202, 9.527, 8.682], [5.679, 7.827, 6.881], [3.628, 0.845, 12.216], [5.149, 3.364, 5.951], [10.038, 2.383, 5.557], [9.385, 9.998, 7.401], [8.171, 4.303, 7.379], [5.798, 0.552, 6.396], [4.207, 2.094, 9.931], [9.48, 3.697, 8.127], [8.848, 3.365, 5.017], [8.517, 3.024, 12.271], [4.233, 8.568, 6.686], [6.64, 9.188, 10.728], [9.127, 3.365, 9.676], [7.244, 10.468, 6.016], [8.555, 5.945, 5.247], [9.135, 7.288, 5.966], [4.776, 5.428, 10.475], [5.332, 2.394, 8.783], [8.223, 7.359, 7.325], [0.26, 7.228, 6.144], [1.817, 6.752, 6.179], [8.934, 8.699, 5.165], [9.352, 10.081, 10.793], [0.891, 1.262, 23.547], [5.465, 4.506, 19.751], [3.485, 3.012, 22.462], [9.926, 8.503, 19.803], [8.734, 6.512, 22.438], [6.042, 2.438, 19.268], [2.369, 4.761, 22.166], [4.052, 4.857, 18.359], [7.614, 4.763, 22.154], [2.495, 3.249, 18.584], [4.856, 3.016, 23.935], [7.298, 10.006, 23.972], [6.15, 1.26, 23.558], [8.798, 10.068, 20.397], [3.486, 6.514, 22.459], [2.483, 6.421, 18.736], [8.732, 10.012, 22.438], [2.042, 3.01, 23.983], [9.028, 0.537, 16.93], [0.697, 10.314, 19.552], [1.503, 4.915, 18.052], [6.151, 4.762, 23.555], [10.1, 3.012, 23.914], [0.895, 4.759, 23.549], [5.468, 1.914, 15.113], [3.602, 2.535, 16.767], [2.818, 3.262, 11.975], [4.895, 1.268, 21.976], [4.896, 8.262, 21.975], [7.299, 6.512, 23.97], [2.041, 6.512, 23.975], [3.573, 9.707, 20.256], [7.615, 8.261, 22.151], [10.142, 1.265, 21.957], [8.524, 6.24, 16.702], [8.923, 2.616, 20.173], [10.143, 8.266, 21.959], [1.701, 2.518, 14.892], [8.763, 8.444, 18.218], [6.152, 8.259, 23.554], [8.78, 4.942, 15.291], [7.299, 3.013, 23.972], [0.894, 8.263, 23.546], [3.539, 6.663, 20.358], [3.484, 10.015, 22.458], [4.855, 10.015, 23.93], [3.972, 4.335, 14.435], [2.04, 10.013, 23.979], [2.284, 9.809, 18.517], [8.929, 6.729, 20.188], [4.677, 1.15, 19.932], [3.059, 1.173, 18.818], [10.101, 6.513, 23.913], [4.855, 6.514, 23.935], [1.172, 7.928, 18.868], [5.066, 8.232, 19.718], [1.468, 3.157, 20.307], [4.773, 7.897, 16.185], [7.959, 6.254, 13.767], [7.691, 6.543, 18.562], [8.732, 3.013, 22.439], [0.202, 1.803, 20.001], [2.367, 1.264, 22.164], [10.143, 4.76, 21.961], [0.712, 2.214, 18.018], [2.37, 8.266, 22.165], [4.893, 4.767, 21.976], [1.903, 0.106, 16.7], [10.099, 10.018, 23.912], [7.614, 1.261, 22.16], [6.109, 8.402, 14.646], [0.058, 1.584, 16.197], [3.918, 3.108, 20.317], [10.361, 5.675, 14.254], [9.839, 6.918, 12.723], [3.358, 7.38, 14.688], [3.486, 0.888, 15.473], [8.094, 8.957, 16.098], [5.196, 9.878, 10.82], [7.0, 2.088, 13.419], [3.612, 7.994, 17.998], [6.182, 7.835, 17.728], [4.585, 9.913, 16.397], [10.067, 10.064, 12.206], [6.044, 6.763, 13.42], [6.128, 6.544, 20.01], [5.25, 3.886, 15.994], [6.936, 4.706, 18.407], [2.083, 4.076, 13.73], [8.222, 0.215, 14.149], [9.532, 8.537, 14.298], [3.645, 8.721, 12.534], [9.576, 3.242, 15.784], [7.045, 3.852, 14.613], [7.8, 1.014, 18.864]]}, "structure_after_r2SCAN": {"cell_angstrom": [10.5, 10.5, 29.0], "elements": "O O O O O Si Si O O O O O O O Si O O Si O O O Si Si Si Si O O Si O O O Si O Si O O O O O O O Si O O O Si O Si O O Si Si O O Si O Si O O Si Si O O O Si O Si O O Si O Si Hf Hf Hf Hf Hf O O O O Hf O O Hf O Hf Hf Hf O O O O Hf O Hf O O O O O O O O O O O O O O O Hf Hf O Hf O Hf O O O Hf O Hf O O O O Hf O Hf O Hf Hf Hf O O O O O O O O O Hf O O Po O Po La O Po O O O O Po O Po O Po O O O O O La", "tags": "11101111001111100001111010001011000001101101100001000001001011000110000121212121212221212211122211122221221121121221221211112211111121221221221111111111111111111111111", "positions_angstrom": [[1.134, 7.675, 12.806], [2.722, 7.318, 10.013], [2.316, 4.792, 9.768], [6.349, 4.383, 5.499], [6.788, 8.83, 9.129], [2.667, 7.441, 13.126], [3.223, 5.88, 10.584], [6.812, 7.904, 11.715], [3.03, 7.819, 5.851], [0.044, 4.913, 8.23], [10.143, 0.388, 9.642], [7.491, 5.101, 10.914], [7.711, 10.331, 10.968], [5.51, 5.936, 15.386], [3.684, 9.882, 11.47], [4.617, 9.996, 6.02], [5.6, 1.878, 5.505], [1.66, 4.864, 8.286], [2.139, 3.711, 7.254], [3.05, 6.068, 12.221], [5.799, 9.817, 19.381], [6.263, 5.042, 9.842], [2.481, 8.686, 9.161], [7.954, 4.515, 5.763], [9.589, 9.989, 13.692], [3.749, 8.804, 8.2], [10.024, 2.492, 7.185], [2.183, 3.877, 5.633], [6.332, 3.428, 9.511], [4.959, 3.397, 7.579], [0.265, 0.149, 14.505], [8.782, 4.053, 11.08], [3.728, 3.622, 5.203], [8.817, 10.15, 5.899], [9.662, 0.844, 5.168], [1.021, 2.878, 5.037], [1.15, 9.013, 8.198], [5.373, 2.815, 12.158], [6.466, 6.22, 8.757], [2.187, 6.271, 7.691], [10.044, 4.976, 11.511], [3.999, 2.261, 11.537], [5.723, 0.973, 7.978], [9.496, 8.621, 9.864], [2.549, 9.824, 10.313], [6.803, 7.678, 8.05], [1.872, 5.429, 5.224], [10.202, 9.527, 8.682], [5.679, 7.827, 6.881], [3.624, 0.808, 12.218], [5.149, 3.364, 5.951], [10.038, 2.383, 5.557], [9.385, 9.998, 7.401], [8.171, 4.303, 7.379], [5.798, 0.552, 6.396], [4.175, 2.067, 9.907], [9.48, 3.697, 8.127], [8.848, 3.365, 5.017], [8.454, 2.969, 12.237], [4.233, 8.568, 6.686], [6.602, 9.138, 10.718], [9.109, 3.306, 9.648], [7.244, 10.468, 6.016], [8.555, 5.945, 5.247], [9.135, 7.288, 5.966], [4.784, 5.431, 10.47], [5.312, 2.382, 8.78], [8.223, 7.359, 7.325], [0.26, 7.228, 6.144], [1.817, 6.752, 6.179], [8.934, 8.699, 5.165], [9.291, 10.054, 10.747], [0.727, 0.978, 23.378], [5.302, 4.247, 19.585], [3.322, 2.728, 22.293], [9.788, 8.22, 19.664], [8.57, 6.228, 22.27], [5.882, 2.186, 19.079], [2.205, 4.477, 21.998], [3.93, 4.609, 18.138], [7.45, 4.479, 21.986], [2.327, 2.998, 18.445], [4.692, 2.732, 23.767], [7.135, 9.722, 23.803], [5.987, 0.976, 23.39], [8.65, 9.778, 20.232], [3.323, 6.23, 22.291], [2.34, 6.18, 18.525], [8.568, 9.728, 22.269], [1.879, 2.726, 23.814], [8.887, 0.339, 16.776], [0.526, 10.046, 19.376], [1.366, 4.667, 17.855], [5.987, 4.478, 23.387], [9.937, 2.728, 23.745], [0.731, 4.475, 23.38], [5.384, 1.797, 15.013], [3.522, 2.328, 16.698], [2.723, 3.181, 11.934], [4.732, 0.984, 21.808], [4.732, 7.978, 21.806], [7.136, 6.228, 23.801], [1.878, 6.228, 23.807], [3.402, 9.437, 20.092], [7.451, 7.977, 21.982], [9.979, 0.981, 21.788], [8.408, 6.023, 16.546], [8.771, 2.34, 19.998], [9.98, 7.982, 21.79], [1.615, 2.322, 14.78], [8.621, 8.182, 18.071], [5.988, 7.975, 23.385], [8.712, 4.776, 15.126], [7.135, 2.729, 23.803], [0.731, 7.979, 23.378], [3.374, 6.373, 20.162], [3.32, 9.731, 22.29], [4.691, 9.731, 23.762], [3.775, 4.215, 14.463], [1.876, 9.729, 23.811], [2.128, 9.548, 18.386], [8.776, 6.448, 20.008], [4.516, 0.898, 19.772], [2.895, 0.908, 18.677], [9.938, 6.229, 23.744], [4.691, 6.23, 23.766], [1.032, 7.669, 18.711], [4.918, 7.97, 19.607], [1.315, 2.879, 20.164], [4.653, 7.768, 16.079], [7.867, 6.124, 13.663], [7.54, 6.291, 18.4], [8.568, 2.729, 22.27], [0.051, 1.528, 19.863], [2.204, 0.98, 21.995], [9.979, 4.476, 21.792], [0.578, 1.969, 17.866], [2.206, 7.982, 21.997], [4.73, 4.483, 21.807], [1.814, -0.124, 16.556], [9.935, 9.734, 23.744], [7.451, 0.977, 21.992], [6.008, 8.273, 14.51], [-0.076, 1.385, 16.064], [3.767, 2.861, 20.127], [10.304, 5.596, 14.151], [9.757, 6.819, 12.627], [3.175, 7.288, 14.646], [3.377, 0.718, 15.406], [7.989, 8.749, 15.989], [5.154, 9.813, 10.831], [6.902, 2.014, 13.379], [3.472, 7.78, 17.828], [6.06, 7.618, 17.579], [4.554, 9.778, 16.288], [10.032, 9.972, 12.134], [5.97, 6.631, 13.341], [5.984, 6.268, 19.84], [5.131, 3.758, 15.965], [6.706, 4.476, 18.132], [1.952, 3.92, 13.688], [8.157, 0.173, 14.016], [9.376, 8.411, 14.138], [3.554, 8.682, 12.537], [9.491, 3.045, 15.547], [6.95, 3.753, 14.544], [7.641, 0.728, 18.75]]}, "run_times": ["melt and quench of 2 cells with the learned potential PET-MAD, 64 runs (167 atoms): 2,121 to 5,614 s each on 4 vCPUs (AMD EPYC, Intel Xeon).", "r²SCAN relaxation, 128 runs (167 atoms): 525 to 2,650 s each on 16 vCPUs (AMD EPYC, Intel Xeon).", "HSE06 single point, 4 runs (167 atoms): 605 to 1,013 s each on 16 vCPUs (AMD EPYC)."]}